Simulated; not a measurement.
{"formula": "NiGeTaO6", "space_group": "P4_2nm", "property": "refractive index and optical absorption", "method": {"name": "r²SCAN+U by independent particles, moved to HSE06's gap, without excitons, local fields, phonons or spin–orbit coupling", "program": "dft", "known_error": "We have no test on magnets, and in our tests on 54 other crystals with direct gaps over 1.2 eV, it missed the refractive index measured below the gap by 3% on average."}, "notes": ["HSE06 can hold up moments and open a false gap in a compound that is really a metal, as many with one d electron or a mixed valence are.", "The onsets share the error of HSE06's gap. In our tests on 44 magnetic insulators of 3d metals, HSE06 missed the measured gap, mostly an edge of absorption, by 0.7 eV on average, and was usually too wide.", "Coordinates of k are in the reciprocal axes of the conventional cell.", "The remaining notes are on the crystal's structure and ground state.", "In our tests on oxides, the gap in r²SCAN with a U missed measured ones by 0.5 eV on average, and was about as often too wide as too narrow.", "r²SCAN+U can choose the wrong magnetic order, or give one to a crystal that really has none."], "caution": "Some of these results are doubtful; see the notes after them.", "values": {"refractive_index_at_long_wavelengths": 2.6, "electronic_permittivity": 6.76, "refractive_index_at_589_nm": 3.04, "refractive_index_at_589_nm_by_polarisation": {"across c": 3.18, "along c": 2.72}, "birefringence_at_long_wavelengths": 0.266, "birefringence_at_589_nm": 0.754, "abbe_number": null, "onset_of_direct_absorption_at_1_per_μm_eV": 1.74, "onset_above_band_gap_eV": 0.05, "onset_of_direct_absorption_at_10_per_μm_eV": 1.89, "direct_absorption_at_589_nm_per_μm": 11, "efficiency_of_an_ideal_solar_cell_0.5_μm_thick_by_direct_absorption_percent": 27.3}, "structure": {"cell": {"a": 4.573, "c": 8.815}, "sites": [["Ni", "2a", 0, 0, 0], ["Ge", "2a", 0, 0, 0.3324], ["Ta", "2a", 0, 0, 0.6689], ["O", "4c", 0.1914, 0.1914, 0.4928], ["O", "4c", 0.1887, 0.1887, 0.1703], ["O", "4c", 0.2046, 0.2046, 0.8304]], "relaxed_in": "r²SCAN+U (U = 2.4 eV on Ni)", "starting_structure": "a calculated one from the Alexandria database"}, "ground_state": {"method": "r²SCAN+U", "program": "dft", "energy_above_hull_meV_per_atom": 99, "magnetic_order": "ferromagnetic"}, "notes_on_the_results": {"notes": ["Every transition is moved up by 1.43 eV, which makes the least direct gap 1.74 eV, as in HSE06. The band gap in HSE06 is 1.69 eV, and without phonons nothing is absorbed between the two.", "The transition across r²SCAN+U's least direct gap, at a point near k = (0.24, 0.22, 0.43), is weak: its Kane energy 2|p|²/m is 0.05 eV, as a mean over polarisations (0.01 across c and 0.13 along c). No transition at that point up to 3.0 eV higher has a mean Kane energy of 1 eV.", "The polarisations' onsets lie close together: their spread, from where one reaches 1 per μm to where all do, is 0.01 eV.", "Up to 9 eV, the mean ε₂, smoothed by 0.1 eV, has peaks of 8.1 at 2.3 eV, 2.7 at 5.3 eV and 8.2 at 7.2 eV.", "Light of 589 nm lies above the direct gap, so the index there is the real part of a complex one, which we haven't tested and which can change fast with the wavelength. The mean index doesn't rise from 656 nm to 486, where it is 3.41 and 2.16, so it has no Abbe number.", "Sunlight (AM1.5G) offers 22.8 mA/cm² above the band gap of 1.69 eV, of which a film 500 nm thick on a mirror, with no reflection at its front, absorbs 21.3 by direct transitions. With only the radiative loss of a perfect absorber with that gap, a film's efficiency would be 27.3%. That is as uncertain as the absorption near the edge.", "The shift exceeds the gap that it corrects, so the strength of the absorption near the edge is uncertain. Where that absorption is strong, the index is uncertain too, even at long wavelengths. In a magnet one shift for all transitions is crude, and those within an ion's own shell, which colour many such crystals, are missing. Its magnetic order, with its orbitals, has less symmetry than the given structure, and so adds to any difference between polarisations. Domains, or warmth, would average that part out.", "The order of its spins splits polarisations that the given structure makes alike, so the spread of the onsets is unsure, and the birefringence may owe something to that order.", "The remaining notes are on the crystal's structure and ground state.", "A distortion to a lower symmetry strains the crystal by up to 1.1% and shifts atoms by up to 0.07 Å, which is averaged out in the structure that is given."]}, "run_times": {"this_property": ["HSE06 single point with band energies (18 atoms, 50 k-points, bands at 10 k-points, spin-polarised): 1.8 min on 16 vCPUs (AMD EPYC).", "r²SCAN+U single point with independent-particle optics, 2 runs (18 atoms, 192 k-points, spin-polarised): 2.1 min (1 k-point for the optics, 41 empty bands) and 24 min (65 empty bands, k·p interpolation between the k-points) on 16 vCPUs (AMD EPYC).", "Together these used 7.4 vCPU-hours."]}}